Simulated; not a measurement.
{"formula": "ScTi2Pd8", "space_group": "C2/m", "property": "Bader charges", "method": {"name": "r²SCAN, with Bader's analysis of the density", "program": "our DFT code", "known_error": "In our tests on over 100 crystals, our DFT code's and VASP's mean charges of an element differed by 0.01 e in the median, and by about 0.3 e at most, in perchlorates, where our DFT code's match a calculation with all the electrons."}, "notes": ["Sites are numbered by element in the order of the structure's list, and are given only where an element's atoms differ by 0.05 e or more.", "A Bader charge is not an oxidation state: in a salt it's usually smaller, and in an alloy it also counts how the atoms share the space.", "Our own script averages the atoms' charges, and gives any maximum of the density on a bond between two like atoms of a non-metal or metalloid to those atoms.", "Electrons between the atoms, as in an electride, count as an atom's unless the density has a maximum there."], "structure": {"cell": {"a": 14.034, "b": 3.958, "c": 6.407, "beta": 108.07}, "sites": [["Sc", "2a", 0, 0, 0], ["Ti", "4i", 0.2793, 0, 0.3353], ["Pd", "4i", 0.1039, 0, 0.4609], ["Pd", "4i", 0.1806, 0, 0.9159], ["Pd", "4i", 0.3532, 0, 0.7974], ["Pd", "4i", 0.4573, 0, 0.2771]], "relaxed_in": "r²SCAN", "starting_structure": "a calculated one from the Alexandria database"}, "values": {"mean_charges_e": {"Sc": 1.66, "Ti": 1.55, "Pd": -0.6}, "charges_of_unlike_sites_e": {"Pd1": -0.64, "Pd2": -0.58, "Pd3": -0.69, "Pd4": -0.48}, "mean_basin_volumes_Å3": {"Sc": 10.0, "Ti": 9.5, "Pd": 17.5}}, "ground_state": {"method": "r²SCAN", "program": "our DFT code", "energy_above_hull_meV_per_atom": 72, "magnetic_order": "none"}, "run_times": {"this_property": ["Our DFT code, r²SCAN single point with Bader charges (11 atoms, 600 k-points): 23 s on 16 vCPUs (Intel Xeon)."]}}